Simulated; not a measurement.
{"series": "On bare monoclinic ZrO₂(-111), one Zr atom takes one dmae after another", "what_changes": "their number", "about": "These values are gathered from the members' own records, and the series may have further members that aren't given here. A pair of members is compared in the methods that have both. The methods disagree on it if two put it in opposite orders, each by more than any stated margin, and it's otherwise too close to tell if one is within that margin. Signs are counted likewise. A percentage is null where the mean size is within the margin. Agreement between methods doesn't show that they're right.", "quantities": [{"quantity": "the energy to take up the last ligand from its acid, in eV", "methods_and_checks": ["A model of a step in thermal atomic layer etching. Materials and reagents are varied systematically, so this pair needn't be a known or workable etch. Each value is the energy of its equation's right side less the left, so a large positive one is a very unfavourable step. What isn't in square brackets is a gas. Each gas is the one written molecule, though some would condense or form dimers, as those of Al and Ga do strongly. Plane-wave PAW DFT, with no zero-point terms. Learned potentials proposed the structures, r²SCAN+rVV10 converged them, and any other method is a single point on those. RPBE has no dispersion term, so can put a state that dispersion binds, as it does a large adsorbed molecule, far too high. This sort missed our check against whether acetylacetone etches oxide powders continuously, a little or not at all, which tests only an order. Over 9 cases, the energy of an atom's whole removal from one flat face in r²SCAN+rVV10 put 7 of 20 like pairs (35%) in the measured order, where the mark was 75% and chance gives 50%. So these energies alone don't tell which oxides an acid etches. No other acid was tested. Split afterwards, 4 of 6 pairs of one valence were right, but only 3 of the other 14. The likely reason is that these energies lack the entropy of the gas that is used up, and so favour a metal that takes more ligands. With two or more ligands on the atom, one search alone can miss a far lower form. "], "members": [{"member": "1", "note": "[surface] + Hdmae → [Zr with 1 dmae, 1 H]. With 1 dmae, 1 of the surface's own O has changed site. That state's energy includes this, on which the methods can differ much. dmae is 2-dimethylaminoethoxide.", "r²SCAN+rVV10": -2.85, "HSE06-D3(BJ)": -2.81, "rev-vdW-DF2": -2.51, "RPBE": -0.9, "ωB97M-V": -3.01}, {"member": "2", "note": "[Zr with 1 dmae, 1 H] + Hdmae → [Zr with 2 dmae, 2 H]. With 1 dmae, 1 of the surface's own O has changed site. That state's energy includes this, on which the methods can differ much. With 2 dmae, 1 of the surface's own O has changed site. That state's energy includes this, on which the methods can differ much. dmae is 2-dimethylaminoethoxide. Its own record lists a doubt.", "r²SCAN+rVV10": -1.96, "HSE06-D3(BJ)": -2.07, "rev-vdW-DF2": -1.62, "RPBE": 0.27, "ωB97M-V": -2.13}, {"member": "3", "note": "[Zr with 2 dmae, 2 H] + Hdmae → [Zr with 3 dmae, 3 H]. With 2 dmae, 1 of the surface's own O has changed site. That state's energy includes this, on which the methods can differ much. With 3 dmae, 2 of the surface's own O have changed site. That state's energy includes this, on which the methods can differ much. dmae is 2-dimethylaminoethoxide. By a learned potential, the surface with 3 dmae on its Zr atom and 3 H on its O atoms is metastable by about 0.5 eV. Its own record lists a doubt.", "r²SCAN+rVV10": -1.08, "HSE06-D3(BJ)": -0.96, "rev-vdW-DF2": -0.78, "RPBE": 0.94, "ωB97M-V": -1.22}], "agreement": {"margin": 0.03, "all methods but RPBE": {"on_each_member's_sign": {"agree": 3, "disagree": 0}, "on_each_pair's_order": {"agree": 3, "disagree": 0}}, "all methods": {"on_each_member's_sign": {"agree": 1, "disagree": 2}, "on_each_pair's_order": {"agree": 3, "disagree": 0}}, "HSE06-D3(BJ) against r²SCAN+rVV10": {"on_each_member's_sign": {"agree": 3, "disagree": 0}, "on_each_pair's_order": {"agree": 3, "disagree": 0}, "mean_difference": 0.0167, "mean_absolute_difference_as_percent_of_the_mean_size": 4.6, "mean_absolute_difference_in_changes_between_members_as_percent_of_their_mean_size": 13.0}, "rev-vdW-DF2 against r²SCAN+rVV10": {"on_each_member's_sign": {"agree": 3, "disagree": 0}, "on_each_pair's_order": {"agree": 3, "disagree": 0}, "mean_difference": 0.327, "mean_absolute_difference_as_percent_of_the_mean_size": 16.6, "mean_absolute_difference_in_changes_between_members_as_percent_of_their_mean_size": 2.3}, "ωB97M-V against r²SCAN+rVV10": {"on_each_member's_sign": {"agree": 3, "disagree": 0}, "on_each_pair's_order": {"agree": 3, "disagree": 0}, "mean_difference": -0.157, "mean_absolute_difference_as_percent_of_the_mean_size": 8.0, "mean_absolute_difference_in_changes_between_members_as_percent_of_their_mean_size": 1.7}, "RPBE against r²SCAN+rVV10": {"on_each_member's_sign": {"agree": 1, "disagree": 2}, "on_each_pair's_order": {"agree": 3, "disagree": 0}, "mean_difference": 2.07, "mean_absolute_difference_as_percent_of_the_mean_size": 105.3, "mean_absolute_difference_in_changes_between_members_as_percent_of_their_mean_size": 15.8}}}]}